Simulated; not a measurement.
{"formula": "Sr2NiNbO6", "space_group": "C2/m", "property": "Bader charges", "method": {"name": "r²SCAN+U (U = 2.4 eV on Ni), with Bader's analysis of the density", "program": "our DFT code", "known_error": "In our tests on over 100 crystals, our DFT code's and VASP's mean charges of an element differed by 0.01 e in the median, and by about 0.3 e at most, in perchlorates, where our DFT code's match a calculation with all the electrons."}, "notes": ["A Bader charge is not an oxidation state: in a salt it's usually smaller, and in an alloy it also counts how the atoms share the space.", "Our own script averages the atoms' charges, and gives any maximum of the density on a bond between two like atoms of a non-metal or metalloid to those atoms.", "Electrons between the atoms, as in an electride, count as an atom's unless the density has a maximum there.", "The remaining notes are on the crystal's structure and ground state.", "r²SCAN+U can choose the wrong magnetic order, or give one to a crystal that really has none."], "caution": "The crystal's structure or ground state is in some doubt; see the notes after the results.", "structure": {"cell": {"a": 9.603, "b": 5.55, "c": 5.568, "beta": 125.43}, "sites": [["Sr", "4i", 0.2503, 0, 0.7509], ["Ni", "2a", 0, 0, 0], ["Nb", "2d", 0, 0.5, 0.5], ["O", "4i", 0.2491, 0, 0.2801], ["O", "8j", 0.0157, 0.2497, 0.7658]], "relaxed_in": "r²SCAN+U (U = 2.4 eV on Ni)", "starting_structure": "a calculated one from the Alexandria database"}, "values": {"mean_charges_e": {"Sr": 1.64, "Ni": 1.48, "Nb": 2.78, "O": -1.26}, "mean_basin_volumes_Å3": {"Sr": 15.6, "Ni": 7.5, "Nb": 8.6, "O": 12.3}}, "ground_state": {"method": "r²SCAN+U", "program": "our DFT code", "energy_above_hull_meV_per_atom": 9, "magnetic_order": "ferromagnetic", "kind_of_order_is_decided_in_this_method": false}, "notes_on_the_results": {"notes": ["The remaining notes are on the crystal's structure and ground state.", "The crystal's relaxation began in space group P2_1/c with 20 atoms in the primitive cell, and ended within 0.03 Å of the higher symmetry of space group C2/m.", "The magnetic order is undecided, since the lowest states are too close to rank with confidence.", "The crystal comes out as a metal with its U, which suits insulators: a U favours moments, and an order of charges or orbitals that would open a gap can be missed."]}, "run_times": {"this_property": ["Our DFT code, r²SCAN+U single point with Bader charges (20 atoms, 378 k-points, spin-polarised): 74 s on 16 vCPUs (AMD EPYC)."]}}